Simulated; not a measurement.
{"formula": "SrCrO4", "space_group": "I4_1/a", "property": "point defect", "of": {"defect": "N on O's site"}, "method": {"name": "HSE06 supercell at one k-point, with the atoms held where r²SCAN left them after a search in PBEsol, and corrected for its size", "program": "VASP 6.6.1, with our DFT code for the band gap and the permittivities, and pydefect 0.10.1 for the correction"}, "notes": ["Charges from +3 to −1 were calculated, in a supercell of 60 atoms whose images lie 10.3 Å apart. There, at one mean-value k-point, away from Γ, VASP relaxed 16 defect structures with PBEsol, and then, with r²SCAN, the best at each charge that the defect held. A relaxation stops, often at its first step in the second functional, once it is predicted to gain under 4 meV more in the first or 8 meV in the second, and that gain is counted. One that runs out of steps may have up to 50 meV left. The size correction (after Kumagai and Oba) uses a static permittivity of 8.1 to 12.0 by axis.", "In such a compound of Cr, HSE06's gap may be too wide as well as too narrow, and the levels' depths err with it.", "The remaining notes are on the crystal's structure and ground state.", "In a chromate or an alkali metal's vanadate, the gap in r²SCAN can be too wide, as four were by 15 to 23% in our tests."], "caution": "Some of these results are doubtful; see the notes after them.", "values": {"host_band_gap_eV": 3.85, "stable_charges": [3, 2, 1, -1], "further_charges_may_be_stable": true, "transition_levels": [{"charges": "+3/+2", "above_valence_band_eV": 1.4, "below_conduction_band_eV": 2.45}, {"charges": "+2/+1", "above_valence_band_eV": 2.04, "below_conduction_band_eV": 1.81}, {"charges": "+1/-1", "above_valence_band_eV": 2.24, "below_conduction_band_eV": 1.61}]}, "structure": {"origin_choice": 2, "cell": {"a": 5.189, "c": 12.325}, "sites": [["Sr", "4a", 0, 0.25, 0.125], ["Cr", "4b", 0, 0.25, 0.625], ["O", "16f", 0.1067, 0.0101, 0.6995]], "relaxed_in": "r²SCAN", "starting_structure": "a calculated one from the Open Quantum Materials Database"}, "ground_state": {"method": "r²SCAN", "program": "our DFT code", "energy_above_hull_meV_per_atom": 14, "magnetic_order": "none"}, "notes_on_the_results": {"notes": ["VASP then ran HSE06 on five of the defect's structures and on the perfect cell, with the atoms held. Those are the states that were stable in r²SCAN or might become so, and the hybrid hasn't tested any other charge. The valence-band top is the perfect cell's highest level, moved by r²SCAN's step from its k-point to the true top, and the gap of 3.8 eV is HSE06's by our DFT code.", "As the Fermi level rises through the gap, the defect's charge goes from +3 to +2, then +1, then −1. (+3/+2) lies 1.40 eV above the valence-band top and 2.45 eV below the conduction-band bottom. (+2/+1) lies 2.04 eV above the valence-band top and 1.81 eV below the conduction-band bottom. (+1/−1) lies 2.24 eV above the valence-band top and 1.61 eV below the conduction-band bottom. It takes more than one electron at once (negative U), and there the charge 0 lies 0.12 eV higher.", "Counting from the valence-band top, the study from r²SCAN's energies, in the same gap, has (+3/+1) at 1.51 eV; (+1/0) at 2.13 eV; (0/−1) at 2.17 eV.", "At a charge of −1, it has 1 Cr at 1.61 Å, where O had 1 Cr at 1.64 Å. At a charge of +1, it has 1 O at 1.38 Å and 1 Cr at 1.76 Å, where O had 1 Cr at 1.64 Å, and lies 1.1 Å off the site. At a charge of +2, with one unpaired electron and 77% of the atoms' spin on one Cr, it has 2 O at 1.39 to 1.42 Å, where O had 1 Cr at 1.64 Å (of which 1 Cr is now 1.92 Å away), and lies 1.2 Å off the site, and one Cr atom has moved 0.7 Å away from the defect's site. At a charge of +3, it has 2 O at 1.37 to 1.41 Å, where O had 1 Cr at 1.64 Å (of which 1 Cr is now 1.95 Å away), and lies 1.3 Å off the site, and one Cr atom has moved 0.8 Å away from the defect's site.", "At a charge of −1, HSE06 leaves a force of 1.4 eV/Å, net of any in the perfect cell, on an atom, so that state might gain up to some tenths of an eV by relaxing.", "No charge more positive than +3 was calculated, though it may reach one, so a level may be missing. Only the nearest neighbours are listed, so longer bonds may be left out.", "The remaining notes are on the crystal's structure and ground state.", "The crystal lies 14 meV per atom above another structure of this formula, a measured one (COD 9014695) in space group P2_1/c."], "on_the_method": {"known_error": "Only two deep acceptors' levels were checked, which were 0.06 and 0.13 eV deeper than measured."}}, "run_times": {"this_property": ["Our DFT code, r²SCAN single point (12 atoms, 75 k-points): 6 s on 4 vCPUs (Intel Xeon 6975P-C).", "Our DFT code, HSE06 single point with band energies (12 atoms, 75 k-points, bands at 2 k-points): 30 s on 16 vCPUs (Intel Xeon).", "Our DFT code, r²SCAN single point with band energies (12 atoms, 128 k-points, bands at 4 k-points): 11 s on 4 vCPUs (Intel Xeon).", "Our DFT code, r²SCAN DFPT Γ-point phonons, permittivity and Born charges with their ground state (12 atoms, 128 k-points, further k-points of its own for the field's response): 23 s on 16 vCPUs (AMD EPYC).", "pydefect, finite-size charge corrections, 21 runs: 2 to 3 s each on 4 vCPUs (AMD EPYC), summing to 49 s.", "Its runs, timed or not, include those on the perfect crystal, and the semilocal search for the defect's structures."]}}